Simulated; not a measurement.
{"formula": "Ca3Pd7As4", "space_group": "C2/m", "property": "orbital make-up of the electronic states", "method": {"name": "r²SCAN, with Löwdin's projections of the states", "program": "our DFT code", "known_error": "In our tests on 61 crystals, our DFT code and VASP agreed within 0.05 eV on a centre and 1 point on a share nine times in ten, but another choice of orbitals often changes a share by 10 to 60% of itself, and typically moves a centre by 0.1 eV, or by 0.3 for an early metal's d and 0.7 for a metal's p."}, "notes": ["Our DFT code projects the states on free atoms' orbitals, made orthogonal by Löwdin's method, and our own script averages over energy, so counts and shares are approximate.", "A shell's centre is the mean energy of the middle 80% of its filled states, over all its element's atoms, and its marks are the means around their 10% and 90% points. Its count includes its share of the bonds, so a formally empty shell has one too.", "Energies are from the Fermi level, and states are counted down to −12 eV, or −17 for As 4s and As 4p. A shell may have gaps between its marks, so its centre is a mean and needn't be a level. Weight in a distant band can pull a mark far out, and the centre too.", "Densities of states are of both spins, and are converged to about 5%, except beside narrow peaks and in dips. Those at the Fermi level are averaged over about 0.1 eV, so beside a steep edge they take in its tail.", "The rest of the states lies in shells that aren't named, such as most elements' outer s, or in no orbital, as between the atoms. Most metals' empty p shells aren't projected on, so their neighbours' counts and shares take in part of that weight.", "The empty d shell of Ca is projected on for the shares, and not for the counts.", "The d shell of Ca is wide enough to take in part of the neighbours' states, so its weight at the Fermi level can be too high."], "structure": {"cell": {"a": 15.755, "b": 4.126, "c": 9.575, "beta": 125.65}, "sites": [["Ca", "2a", 0, 0, 0], ["Ca", "4i", 0.3279, 0, 0.3306], ["Pd", "2c", 0, 0, 0.5], ["Pd", "4i", 0.1724, 0, 0.421], ["Pd", "4i", 0.3038, 0, 0.9695], ["Pd", "4i", 0.4879, 0, 0.7192], ["As", "4i", 0.1064, 0, 0.8215], ["As", "4i", 0.333, 0, 0.7341]], "relaxed_in": "r²SCAN", "starting_structure": "a calculated one from the Alexandria database"}, "values": {"filled_shells": {"Pd 4d": {"electrons_per_atom": 9.3, "centre_eV": -3.18, "lower_mark_eV": -5.1, "upper_mark_eV": -1.6}, "As 4s": {"electrons_per_atom": 1.7, "centre_eV": -11.7, "lower_mark_eV": -12.3, "upper_mark_eV": -5.7}, "As 4p": {"electrons_per_atom": 3.9, "centre_eV": -3.84, "lower_mark_eV": -5.8, "upper_mark_eV": -0.6}}, "states_at_the_fermi_level_per_eV_per_atom": 0.45, "mean_states_per_eV_per_atom_in_ranges_from_the_fermi_level": {"−1.5 to 0 eV": 0.5, "−0.3 to 0 eV": 0.42, "0 to 0.3 eV": 0.6, "0 to 1.5 eV": 0.33}, "shares_at_the_fermi_level_percent": {"Pd 4d": 41, "As 4p": 36, "Ca 3d": 11, "As 4s": 3, "the rest": 9}, "states_at_the_fermi_level_per_eV_per_atom_of_its_element": {"Ca 3d": 0.24, "Pd 4d": 0.37, "As 4s": 0.042, "As 4p": 0.57}}, "ground_state": {"method": "r²SCAN", "program": "our DFT code", "energy_above_hull_meV_per_atom": 2, "magnetic_order": "none"}, "notes_on_the_results": {"notes": ["Within 1.5 eV of the Fermi level the density of states, per eV and atom and averaged over about 0.1 eV, is highest (0.64) at +0.25 eV. Within 1.5 eV of the Fermi level it is lowest (0.18) at +1.00 eV."]}, "run_times": {"this_property": ["Our DFT code, r²SCAN single point with density of states, 2 runs (14 atoms, 9×9×9 k-mesh, 17×17×17 k-mesh for the density of states): 3.5 to 4.2 min each on 16 vCPUs (AMD EPYC).", "Of these, the runs added for the analysis of the shells (methods run: r²SCAN) used 67 vCPU-minutes.", "Of these, the runs added for the analysis of the Fermi level (methods run: r²SCAN) used 56 vCPU-minutes.", "A calculation may also rest on runs that weren't added for it."]}}